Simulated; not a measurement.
{"formula": "Na5CuO2S", "space_group": "P4/mmm", "property": "effective masses", "method": {"name": "r²SCAN without spin–orbit coupling or phonons, as the bare bands' conductivity masses, averaged over each edge's carriers at 300 K", "program": "The DFT code and BoltzTraP2 26.3.1", "known_error": "We have no test on bands as narrow as its holes', whose masses depend strongly on the functional, and whose real carriers often hop as small polarons, while in our tests the electrons' masses of 12 semiconductors were 8% off HSE06's."}, "notes": ["A carrier's mass is the harmonic mean over directions.", "The distance to the next band is the least at one k-point, among the states within 0.1 eV of the edge.", "The remaining notes are on the crystal's structure and ground state.", "r²SCAN puts Cu's and Ag's filled d levels too high, so such a compound's gap is typically 0.6 to 1.1 eV too narrow, and can close."], "structure": {"cell": {"a": 4.519, "c": 8.097}, "sites": [["Na", "1a", 0, 0, 0], ["Na", "4i", 0, 0.5, 0.2397], ["Cu", "1b", 0, 0, 0.5], ["O", "2g", 0, 0, 0.2797], ["S", "1c", 0.5, 0.5, 0]], "relaxed_in": "r²SCAN", "starting_structure": "a measured one from the Crystallography Open Database"}, "values": {"electron_mass_mₑ": 0.66, "electron_masses_by_direction_mₑ": {"in the ab plane": 0.77, "along c": 0.51}, "electron_density_of_states_mass_mₑ": 0.64, "effective_density_of_conduction_states_at_300_K_per_cm3": 1.3e+19, "conduction_bottom_at": "Γ", "distance_to_the_next_conduction_band_eV": 2.14, "hole_mass_mₑ": 7.5, "hole_masses_by_direction_mₑ": {"in the ab plane": 11, "along c": 4.6}, "hole_density_of_states_mass_mₑ": 10, "effective_density_of_valence_states_at_300_K_per_cm3": 8.3e+20, "valence_top_at": "Z", "distance_to_the_next_valence_band_eV": 0.0}, "ground_state": {"method": "r²SCAN", "program": "dft", "energy_above_hull_meV_per_atom": 0, "magnetic_order": "none"}, "notes_on_the_results": {"notes": ["Two bands meet at the valence top."]}, "run_times": {"this_property": ["r²SCAN single point with band energies, 3 runs (9 atoms, 75 k-points): from 7 s (bands at 8 k-points) to 8 s (bands at 73 k-points) on 4 vCPUs (AMD EPYC), summing to 23 s.", "r²SCAN single point with band energies, 3 runs (9 atoms, 75 k-points): from 6 s (bands at 226 k-points) to 10 s (bands at 320 k-points) on 16 vCPUs (AMD EPYC), summing to 23 s.", "BoltzTraP2, band interpolation and Boltzmann transport (9 atoms, 3 bands, 309 irreducible k-points): 10 s on 4 vCPUs (AMD EPYC).", "Together these used 8.3 vCPU-minutes."]}}